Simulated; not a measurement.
{"formula": "CrPSeS3", "space_group": "C2/m", "property": "lattice thermal conductivity", "of": {"temperature_K": 300}, "method": {"name": "the phonons' Boltzmann equation with three-phonon, four-phonon and isotope scattering but none by spins, and wave-like tunnelling between branches, on forces from r²SCAN+rVV10", "program": "The DFT code, phono3py 4.13 and FourPhonon 1.3, with our own scripts for the force constants", "known_error": "In our test of r²SCAN+rVV10 near 300 K on 14 crystals of layers or chains, and none of molecules, it was typically a factor of 1.4 from the measured value, and mostly too high. None of those was a metal or a magnet, or held hydrogen."}, "notes": ["Se and S are ordered here on sites with like surroundings, over which a real sample may mix them at random. The conductivity is the ordered model's. Scattering by disorder is left out, so the disordered alloy's may be several times lower, above all where it mixes unlike masses.", "The conductivity is a mean over directions, for the perfect lattice as it is at 0 K, whether or not that survives to this temperature.", "The force constants were fitted to the forces in 58 randomly displaced supercells, with Born charges found by perturbation theory with PBEsol+U, on the crystal as relaxed in that, with a U of 2.8 eV on Cr.", "Across weak bonds the value is the least sure: in three layered crystals, other random supercells moved it by 11 to 24%, and the ratio of the best direction to the worst by up to 37%.", "The forces are those of the antiferromagnetic state that was calculated, at 0 K. Heat that the spins carry is left out, and so is their scattering of phonons. That scattering would lower the lattice's part, above all where the spins are disordered. In our test at 300 K, MnF₂, MnO and MnTe, and NiO and Fe₂O₃ with a U, came out at 0.7 to 1.4 times their measured conductivities, but Cr₂O₃ at 3.4 times.", "The strongest bonds set the cubic forces' share, which says little of a loosely held atom.", "The carriers' medians are weighted by the heat that each mode carries, and that of the free path needn't be the product of the other two. These medians follow whichever modes still carry the heat, so more scattering can raise them.", "The carriers' speed along a direction is only its part that way, and the figures that name no direction are of the mean.", "Branches are counted from the lowest at each wavevector.", "The phonons' mesh has 810 wavevectors, and a listed mode's share of the heat is that of all its equivalent wavevectors together. The modes nearest Γ also stand for the longer waves that the mesh misses, so their shares, and those of the lowest frequencies, depend on the mesh.", "Tunnelling between branches is in the conductivity, and is left out of the shares of the heat and of the medians.", "The grains' walls are taken to scatter every phonon. The values by axis within one grain include tunnelling.", "An element's sites are numbered in the order in which the structure lists them.", "The heat capacity and the diffusivity too are the vibrations' alone.", "Wavevectors q are in the reciprocal axes of the conventional cell.", "The remaining notes are on the crystal's structure and ground state.", "Without a U, the gap in r²SCAN+rVV10 of a compound with moments on an open d shell can be several times too narrow.", "r²SCAN+rVV10 can choose the wrong magnetic order, or give one to a crystal that really has none."], "caution": "The crystal's structure or ground state is in some doubt; see the notes after the results.", "structure": {"cell": {"a": 11.005, "b": 7.405, "c": 6.162, "beta": 92.78}, "sites": [["Cr", "4g", 0, 0.2493, 0], ["P", "4i", 0.2059, 0, 0.8392], ["Se", "4i", 0.1304, 0, 0.1711], ["S", "4i", 0.394, 0, 0.8056], ["S", "8j", 0.135, 0.2298, 0.7072]], "relaxed_in": "r²SCAN+rVV10", "starting_structure": "a calculated one from the Open Quantum Materials Database"}, "values": {"conductivity_W_per_m_K": 8.8, "conductivity_by_axis_W_per_m_K": {"a": 15, "b": 9.4, "c": 2.0}, "principal_conductivities_W_per_m_K": [1.9, 9.4, 15], "isotopically_pure_conductivity_W_per_m_K": 8.9, "conductivity_in_100_nm_grains_W_per_m_K": 4.7, "conductivity_by_axis_within_one_100_nm_grain_W_per_m_K": {"a": 7.9, "b": 5.3, "c": 0.97}, "frequency_below_which_heat_is_carried_in_100_nm_grains_cm-1": {"50%": 61, "90%": 153}, "percent_of_heat_by_the_lowest_three_branches_in_100_nm_grains": 78, "lattice_thermal_diffusivity_mm2_per_s": 5.1, "isochoric_heat_capacity_MJ_per_m3_K": 1.71, "heat_carriers": {"median_free_path_nm": 78, "median_speed_km_per_s": 2.7, "median_lifetime_ps": 26, "percent_of_heat_capacity_that_carries_half_the_heat": 1.4}, "heat_carriers_along_the_best_direction": {"median_speed_km_per_s": 2.7, "median_lifetime_ps": 26, "percent_of_heat_capacity_that_carries_half_the_heat": 0.86}, "heat_carriers_along_the_worst_direction": {"median_speed_km_per_s": 1.5, "median_lifetime_ps": 45, "percent_of_heat_capacity_that_carries_half_the_heat": 0.18}, "frequency_below_which_heat_is_carried_cm-1": {"50%": 48, "90%": 112}, "percent_of_heat_by_frequency_cm-1": {"0 to 40": 37, "40 to 60": 28, "60 to 80": 19, "80 to 100": 5, "100 to 120": 2, "120 to 140": 2, "140 to 160": 2, "over 160": 5}, "percent_of_heat_by_branch": {"1": 24, "2": 34, "3": 29, "4": 1, "5": 0, "6": 1, "7 to 36": 10}, "modes_that_carry_the_most_heat": [{"branch": 3, "at": "q = (1/5, 0, 0)", "equivalent_wavevectors": 2, "frequency_cm-1": 35, "speed_km_per_s": 5.6, "lifetime_ps": 98, "percent_of_heat": 3.0}, {"branch": 2, "at": "q = (1/5, 1/9, 0)", "equivalent_wavevectors": 4, "frequency_cm-1": 24, "speed_km_per_s": 3.3, "lifetime_ps": 120, "percent_of_heat": 2.0}, {"branch": 3, "at": "q = (1/5, 0, −1/9)", "equivalent_wavevectors": 2, "frequency_cm-1": 36, "speed_km_per_s": 5.2, "lifetime_ps": 86, "percent_of_heat": 1.9}, {"branch": 3, "at": "q = (0, 1/9, 0)", "equivalent_wavevectors": 2, "frequency_cm-1": 24, "speed_km_per_s": 4.7, "lifetime_ps": 110, "percent_of_heat": 1.7}, {"branch": 3, "at": "q = (0, 1/9, 1/9)", "equivalent_wavevectors": 4, "frequency_cm-1": 27, "speed_km_per_s": 4.0, "lifetime_ps": 69, "percent_of_heat": 1.6}, {"branch": 3, "at": "q = (1/5, 0, 1/9)", "equivalent_wavevectors": 2, "frequency_cm-1": 38, "speed_km_per_s": 5.2, "lifetime_ps": 60, "percent_of_heat": 1.3}, {"branch": 2, "at": "q = (1/5, 1/9, −1/9)", "equivalent_wavevectors": 4, "frequency_cm-1": 26, "speed_km_per_s": 3.1, "lifetime_ps": 94, "percent_of_heat": 1.2}, {"branch": 3, "at": "q = (1/5, 1/9, 0)", "equivalent_wavevectors": 4, "frequency_cm-1": 46, "speed_km_per_s": 5.4, "lifetime_ps": 27, "percent_of_heat": 1.2}], "heat_capacity_weighted_anharmonic_linewidth_percent_of_frequency": 0.59, "cubic_forces_at_classical_thermal_displacements_percent_of_harmonic": 16, "four_phonon_percent_of_heat_carrying_phonons_scattering": 4, "tunnelling_percent_of_conductivity": 1}, "ground_state": {"method": "r²SCAN+rVV10", "program": "dft", "energy_above_hull_meV_per_atom": 3, "magnetic_order": "antiferromagnetic", "kind_of_order_is_decided_in_this_method": false}, "notes_on_the_results": {"notes": ["The direction of the lowest principal value lies 1° from the normal to a and b.", "The conductivity would be 5% higher without four-phonon scattering, and 4% lower in the relaxation-time approximation.", "Our own correction for the longest sound waves, which phono3py's mesh samples poorly, gives 10% of the conductivity.", "By the fitted force constants, the lowest optical mode at Γ is 86 cm⁻¹, with 51% of its kinetic energy on S (47% on S2), 33% on Se and 16% on Cr; and the lowest mode of the waves that double the cell, at q = (0, 0, 1/2), is 28 cm⁻¹, moving the atoms mostly along b, with 36% of its kinetic energy on S (24% on S2 and 12% on S1), 32% on Se, 21% on Cr and 12% on P. Under 40 cm⁻¹ the fit can be off by tens of cm⁻¹, and can hide a weak instability. A mode can be low because its atoms are heavy, so these shares needn't show which atom is held most loosely.", "A separate calculation of its harmonic spectrum, by frozen waves, found no imaginary mode at its own wavevectors.", "The remaining notes are on the crystal's structure and ground state.", "The magnetic order is undecided, since the lowest states are too close to rank with confidence."]}, "run_times": {"this_property": ["Drawing of randomly displaced supercells: 1 s on 4 vCPUs (AMD EPYC).", "r²SCAN+rVV10 single point, 62 runs (spin-polarised): from 18 s (96 atoms, 3 k-points) to 1.9 min (120 atoms, 2×2×2 k-mesh) on 16 vCPUs, summing to 42 min.", "PBEsol+U single point (24 atoms, 18 k-points, spin-polarised): 23 s on 4 vCPUs (AMD EPYC).", "PBEsol+U relaxation, 2 runs (24 atoms, spin-polarised): 10 s (18 k-points, 9 steps) and 20 s (96 k-points, 2 steps) on 16 vCPUs.", "PBEsol+U single point with band energies, 2 runs (24 atoms, 96 k-points, spin-polarised): 34 s (bands at 50 k-points) and 36 s (bands at 36 k-points) on 16 vCPUs (Intel Xeon).", "PBEsol+U DFPT permittivity and Born charges with their ground state (24 atoms, 50 k-points, further k-points of its own for the field's response, spin-polarised): 71 s on 16 vCPUs (AMD EPYC).", "phono3py and FourPhonon, phonon Boltzmann transport with three-phonon scattering and randomly sampled four-phonon processes, after a fit of force constants to given forces (12 atoms, 810 three-phonon q-points): 5.5 min on 16 vCPUs (AMD EPYC).", "Together these used 13 vCPU-hours."]}}